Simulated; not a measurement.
{"material": "amorphous SiO₂/largely crystalline HfO₂ with an oxide layer of Pa, at 3.6×10¹⁴ cations/cm²", "family": "thinner and thicker dipole layers between amorphous silica and largely crystalline hafnia", "design": {"dopant": "Pa", "codopant": null, "share": 50, "cations": 4}, "added_cations_1e14_per_cm2": {"Pa": 3.63}, "method": "Learned potentials made this structure. NEP89 quenched the two films, and PET-MAD relaxed them, and then, with every mass set to 25 u, melted the middle of the stack at 5000 K, held it at 3200 K for 4.5 ps, cooled it to 1400 K in 9 ps and then to 100 K, and relaxed it. r²SCAN at 500 eV (PAW, Γ point, dipole correction) then relaxed it for up to 12 steps, towards 0.12 eV/Å. Atoms tagged 0 stayed where the potentials put them, and those tagged 2 moved as one body. The undoped stacks' and crystalline oxides' values were calculated beforehand in the DFT code, with the same PAW files. A threshold shift is the vacuum step of a blank, which is the same stack with a layer of HfO₂, less this stack's. The blank's layer has as many cations as this one. What HSE06 adds to the blank is taken from a blank with eight. No cell was tested for whether bonds still join the silica to the hafnia.", "check_against_measurements": "At this dose the method failed its check. With La, Al and Y, mean shifts from the blank were 0.165 V off, where predicting no shift gives 0.166, though the three came out in the measured order. From the stack with no layer, which wasn't the check's zero, they were 0.05 V off. The measured values were interpolated or scaled from other doses, and the other elements and quantities are unchecked at this one. No measured shift was compared for Pa.", "limits": "There is no silicon channel, gate metal or fixed charge, and the layer was put at the interface by hand. The potentials have no explicit long-range electrostatics. PET-MAD's energies favour large dipoles more than r²SCAN's do, so it probably exaggerates differences between layers. The slab's free faces can set its gap. The melt's height is fixed by an assumed volume for each oxide, which the added thickness mostly repeats.", "note": "This is one small glass. Its step scatters from glass to glass by 0.6 to 1.2 V, depending on the layer, so only the mean of many is a prediction. A state's shares are as the DFT code divides it among the atoms, and another division would give other shares.", "zero_of_the_shifts": "The blank only adds HfO₂ to HfO₂, which should shift nothing, yet its vacuum step lies 0.21 ± 0.05 V from that of the stack with no layer, for an unknown cause. So the zero of these shifts is unsure by about that much, and those from the blank were mostly more negative than the measured ones.", "threshold_shift_of_all_cells_V": {"mean": -0.233, "standard_error": 0.067, "cells": 126, "mean_from_the_stack_with_no_layer": -0.027}, "r2SCAN": {"vacuum_step_hafnia_less_silica_eV": -1.567, "slab_gap_eV": 2.567, "highest_filled_state_shares": {"O": 0.95, "Si": 0.0, "Hf": 0.03, "Pa": 0.02}, "lowest_empty_state_shares": {"O": 0.09, "Si": 0.0, "Hf": 0.0, "Pa": 0.91}, "threshold_shift_V": -0.004, "largest_force_left_eV_per_angstrom": 0.086, "dopants": {"Pa": {"effective_coordination_number": 5.26, "oxygen_bond_angstrom": 2.183, "share_of_its_oxygens_on_Si": 0.23, "share_of_its_oxygens_on_Hf": 0.77}}, "Si_O_Si_bridges": 42, "oxygens_on_one_Si": 12, "O_O_bonds": 0}, "structure_from_the_learned_potentials": {"cell_angstrom": [10.5, 10.5, 28.0], "elements": "O O O O O Si Si O O O O O O O Si O O Si O O O Si Si Si Si O O Si O O O Si O Si O O O O O O O Si O O O Si O Si O O Si Si O O Si O Si O O Si Si O O O Si O Si O O Si O Si Hf Hf Hf Hf Hf O O O O Hf O O Hf O Hf Hf Hf O O O O Hf O Hf O O O O O O O O O O O O O O O Hf Hf O Hf O Hf O O O Hf O Hf O O O O Hf O Hf O Hf Hf Hf O O O O O O O O O Hf O Pa O Pa O O O O O O Pa O O Pa", "tags": "11101111001111100001111010001011000001101101100001000001001011000110000121212121212221212211122211122221221121121221221211112211111121221221221111111111111111", "positions_angstrom": [[2.958, 8.169, 13.003], [2.485, 7.445, 10.465], [2.421, 4.531, 9.96], [6.349, 4.383, 5.788], [6.998, 8.909, 9.361], [3.263, 7.029, 11.842], [2.848, 4.165, 13.25], [4.84, 6.93, 11.476], [3.03, 7.819, 6.14], [0.044, 4.913, 8.518], [10.174, 0.328, 9.924], [5.814, 2.16, 12.414], [8.152, 9.756, 11.609], [6.269, 4.783, 11.491], [2.697, 3.002, 10.462], [4.617, 9.996, 6.308], [5.6, 1.878, 5.794], [1.66, 4.864, 8.574], [2.139, 3.711, 7.542], [8.513, 7.666, 14.09], [7.5, 7.216, 11.337], [5.532, 1.138, 13.641], [2.468, 8.819, 9.541], [7.954, 4.515, 6.052], [6.217, 6.292, 10.898], [3.749, 8.804, 8.489], [10.024, 2.492, 7.474], [2.183, 3.877, 5.921], [6.6, 2.727, 10.007], [4.959, 3.397, 7.867], [1.448, 2.162, 9.917], [6.724, 3.208, 11.571], [3.728, 3.622, 5.491], [8.817, 10.15, 6.188], [9.662, 0.844, 5.456], [1.021, 2.878, 5.326], [1.15, 9.013, 8.486], [2.718, 3.027, 12.085], [6.297, 6.398, 9.263], [2.187, 6.271, 7.979], [8.157, 3.136, 12.3], [4.669, 4.785, 15.356], [5.723, 0.973, 8.266], [9.498, 8.355, 9.859], [2.403, 9.938, 10.764], [6.803, 7.678, 8.339], [1.872, 5.429, 5.513], [10.202, 9.527, 8.97], [5.679, 7.827, 7.17], [2.753, 5.634, 12.546], [5.149, 3.364, 6.239], [10.038, 2.383, 5.846], [9.385, 9.998, 7.689], [8.171, 4.303, 7.667], [5.798, 0.552, 6.684], [4.038, 2.284, 9.968], [9.48, 3.697, 8.415], [8.848, 3.365, 5.306], [0.166, 9.621, 13.471], [4.233, 8.568, 6.975], [8.046, 8.561, 10.574], [9.432, 2.963, 9.868], [7.244, 10.468, 6.305], [8.555, 5.945, 5.535], [9.135, 7.288, 6.255], [6.116, 3.389, 18.419], [5.359, 2.346, 9.042], [8.223, 7.359, 7.614], [0.26, 7.228, 6.432], [1.817, 6.752, 6.468], [8.934, 8.699, 5.453], [10.456, 1.81, 10.44], [0.871, 1.519, 22.258], [7.758, 3.935, 17.062], [3.466, 3.269, 21.173], [2.861, 7.519, 15.067], [8.714, 6.769, 21.15], [8.536, 3.148, 15.385], [2.349, 5.018, 20.878], [6.395, 10.404, 19.199], [7.594, 5.02, 20.865], [3.044, 9.873, 17.215], [4.836, 3.273, 22.647], [7.278, 10.264, 22.683], [6.13, 1.518, 22.269], [9.053, 10.206, 19.019], [3.466, 6.771, 21.17], [0.31, 10.292, 15.711], [8.712, 10.269, 21.149], [2.023, 3.267, 22.694], [1.189, 6.627, 15.278], [3.57, 3.29, 19.11], [1.251, 1.343, 14.538], [6.131, 5.019, 22.267], [10.081, 3.269, 22.625], [0.875, 5.017, 22.26], [0.186, 1.611, 16.807], [6.603, 10.344, 13.846], [5.899, 6.49, 18.39], [4.876, 1.525, 20.688], [4.876, 8.519, 20.686], [7.28, 6.769, 22.681], [2.021, 6.77, 22.687], [3.593, 8.044, 16.852], [7.595, 8.518, 20.862], [10.123, 1.522, 20.668], [8.91, 0.304, 15.021], [7.777, 1.573, 17.334], [10.124, 8.523, 20.67], [8.848, 3.342, 18.915], [7.315, 9.002, 16.772], [6.132, 8.517, 22.265], [8.522, 9.467, 13.498], [7.279, 3.27, 22.683], [0.875, 8.52, 22.258], [3.177, 6.13, 18.968], [3.464, 10.272, 21.17], [4.835, 10.272, 22.642], [8.455, 7.331, 18.98], [2.02, 10.27, 22.691], [4.664, 4.892, 18.343], [3.124, 1.473, 16.897], [9.526, 1.556, 18.426], [1.067, 9.841, 17.669], [10.082, 6.77, 22.624], [4.835, 6.771, 22.646], [0.062, 1.794, 12.06], [10.007, 8.444, 18.347], [3.613, 4.32, 16.563], [6.988, 0.334, 15.952], [1.061, 3.947, 17.559], [9.691, 6.596, 15.286], [8.712, 3.27, 21.15], [1.913, 2.823, 16.18], [2.348, 1.522, 20.875], [10.123, 5.018, 20.672], [9.923, 8.479, 16.307], [2.35, 8.523, 20.877], [4.874, 5.024, 20.687], [0.653, 6.888, 18.476], [10.079, 10.275, 22.624], [7.594, 1.519, 20.872], [8.796, 5.55, 16.694], [1.357, 5.232, 18.959], [6.059, 4.652, 16.166], [5.064, 1.482, 18.466], [3.624, 10.383, 19.082], [2.061, 10.456, 12.907], [2.236, 9.568, 15.202], [5.778, 1.768, 15.113], [4.019, 0.556, 13.336], [5.165, 10.393, 16.925], [4.4, 6.292, 14.882], [4.26, 3.907, 14.033], [9.732, 3.103, 13.734], [9.759, 5.088, 13.839], [1.693, 3.859, 14.358], [6.45, 8.425, 18.557]]}, "structure_after_r2SCAN": {"cell_angstrom": [10.5, 10.5, 28.0], "elements": "O O O O O Si Si O O O O O O O Si O O Si O O O Si Si Si Si O O Si O O O Si O Si O O O O O O O Si O O O Si O Si O O Si Si O O Si O Si O O Si Si O O O Si O Si O O Si O Si Hf Hf Hf Hf Hf O O O O Hf O O Hf O Hf Hf Hf O O O O Hf O Hf O O O O O O O O O O O O O O O Hf Hf O Hf O Hf O O O Hf O Hf O O O O Hf O Hf O Hf Hf Hf O O O O O O O O O Hf O Pa O Pa O O O O O O Pa O O Pa", "tags": "11101111001111100001111010001011000001101101100001000001001011000110000121212121212221212211122211122221221121121221221211112211111121221221221111111111111111", "positions_angstrom": [[2.95, 8.357, 12.923], [2.456, 7.528, 10.44], [2.451, 4.565, 9.945], [6.349, 4.383, 5.788], [6.993, 8.935, 9.33], [3.253, 7.172, 11.808], [2.848, 4.341, 13.168], [4.831, 7.037, 11.467], [3.03, 7.819, 6.14], [0.044, 4.913, 8.518], [10.215, 0.345, 9.905], [5.839, 2.284, 12.374], [8.114, 9.877, 11.542], [6.263, 4.863, 11.477], [2.722, 3.046, 10.445], [4.617, 9.996, 6.308], [5.6, 1.878, 5.794], [1.66, 4.864, 8.574], [2.139, 3.711, 7.542], [8.547, 7.891, 13.881], [7.478, 7.29, 11.327], [5.546, 1.295, 13.609], [2.471, 8.883, 9.516], [7.954, 4.515, 6.052], [6.198, 6.371, 10.896], [3.749, 8.804, 8.489], [10.024, 2.492, 7.474], [2.183, 3.877, 5.921], [6.627, 2.789, 9.976], [4.959, 3.397, 7.867], [1.477, 2.194, 9.903], [6.76, 3.31, 11.526], [3.728, 3.622, 5.491], [8.817, 10.15, 6.188], [9.662, 0.844, 5.456], [1.021, 2.878, 5.326], [1.15, 9.013, 8.486], [2.693, 3.126, 12.074], [6.28, 6.42, 9.265], [2.187, 6.271, 7.979], [8.199, 3.247, 12.259], [4.768, 5.095, 15.14], [5.723, 0.973, 8.266], [9.491, 8.387, 9.887], [2.44, 10.045, 10.695], [6.803, 7.678, 8.339], [1.872, 5.429, 5.513], [10.202, 9.527, 8.97], [5.679, 7.827, 7.17], [2.692, 5.778, 12.448], [5.149, 3.364, 6.239], [10.038, 2.383, 5.846], [9.385, 9.998, 7.689], [8.171, 4.303, 7.667], [5.798, 0.552, 6.684], [4.068, 2.313, 9.993], [9.48, 3.697, 8.415], [8.848, 3.365, 5.306], [0.212, 9.86, 13.368], [4.233, 8.568, 6.975], [8.024, 8.623, 10.564], [9.428, 2.962, 9.859], [7.244, 10.468, 6.305], [8.555, 5.945, 5.535], [9.135, 7.288, 6.255], [6.043, 3.891, 18.14], [5.379, 2.359, 9.038], [8.223, 7.359, 7.614], [0.26, 7.228, 6.432], [1.817, 6.752, 6.468], [8.934, 8.699, 5.453], [10.476, 1.831, 10.404], [0.75, 1.983, 22.083], [7.749, 4.331, 16.846], [3.344, 3.734, 20.998], [2.916, 7.816, 14.999], [8.592, 7.233, 20.975], [8.694, 3.457, 15.291], [2.228, 5.482, 20.702], [6.317, 10.855, 19.136], [7.473, 5.484, 20.69], [3.017, 10.218, 17.085], [4.715, 3.738, 22.471], [7.157, 10.728, 22.508], [6.009, 1.982, 22.094], [9.048, 10.684, 18.862], [3.345, 7.235, 20.995], [0.349, 10.644, 15.557], [8.59, 10.733, 20.974], [1.901, 3.731, 22.519], [1.282, 6.866, 15.19], [3.576, 3.647, 18.937], [1.295, 1.609, 14.397], [6.009, 5.483, 22.091], [9.959, 3.733, 22.45], [0.754, 5.481, 22.085], [0.258, 2.032, 16.696], [6.643, 10.536, 13.838], [5.772, 6.942, 18.131], [4.754, 1.99, 20.512], [4.755, 8.984, 20.511], [7.158, 7.233, 22.506], [1.9, 7.234, 22.512], [3.635, 8.405, 16.779], [7.474, 8.983, 20.687], [10.001, 1.987, 20.493], [8.949, 0.677, 14.888], [7.732, 2.015, 17.21], [10.002, 8.987, 20.495], [8.827, 3.791, 18.758], [7.644, 9.457, 16.914], [6.011, 8.981, 22.09], [8.593, 9.714, 13.413], [7.157, 3.734, 22.508], [0.753, 8.984, 22.082], [2.999, 6.586, 18.8], [3.342, 10.736, 20.994], [4.713, 10.736, 22.466], [8.251, 7.733, 18.854], [1.899, 10.734, 22.515], [4.537, 5.379, 18.26], [3.247, 1.819, 16.757], [9.52, 2.01, 18.28], [1.028, 10.182, 17.466], [9.96, 7.234, 22.449], [4.714, 7.235, 22.471], [0.074, 1.852, 12.019], [9.654, 8.87, 18.004], [3.76, 4.683, 16.411], [7.076, 0.646, 15.888], [1.14, 4.387, 17.476], [9.779, 6.843, 15.051], [8.591, 3.734, 20.975], [1.965, 3.19, 16.145], [2.226, 1.986, 20.7], [10.002, 5.482, 20.497], [9.969, 8.801, 15.966], [2.229, 8.987, 20.701], [4.752, 5.488, 20.512], [0.413, 7.384, 18.246], [9.958, 10.739, 22.448], [7.473, 1.983, 20.696], [8.866, 5.925, 16.515], [1.128, 5.77, 18.813], [6.265, 4.917, 15.654], [5.042, 1.949, 18.308], [3.588, 10.834, 18.916], [2.089, 10.661, 12.802], [2.276, 9.861, 15.062], [5.765, 1.986, 15.056], [4.053, 0.689, 13.294], [5.274, 10.599, 16.888], [4.443, 6.604, 14.708], [4.284, 4.156, 13.89], [9.816, 3.305, 13.635], [9.875, 5.302, 13.657], [1.714, 4.1, 14.312], [6.253, 8.906, 18.446]]}, "run_times": ["melt and quench of 2 cells with the learned potential PET-MAD, 64 runs (158 atoms): 2,570 to 5,644 s each on 4 vCPUs (AMD EPYC, Intel Xeon).", "r²SCAN relaxation, 128 runs (158 atoms): 248 to 4,506 s each on 16 vCPUs (AMD EPYC, Intel Xeon).", "HSE06 single point, 4 runs (158 atoms): 393 to 903 s each on 16 vCPUs (AMD EPYC, Intel Xeon)."]}